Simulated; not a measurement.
{"formula": "MnFeGe", "space_group": "P-62m", "property": "orbital make-up of the electronic states", "method": {"name": "r²SCAN, with Löwdin's projections of the states", "program": "our DFT code", "known_error": "In our tests on 61 crystals, our DFT code and VASP agreed within 0.05 eV on a centre and 1 point on a share nine times in ten, but another choice of orbitals often changes a share by 10 to 60% of itself, and typically moves a centre by 0.1 eV, or by 0.3 for an early metal's d and 0.7 for a metal's p."}, "notes": ["Our DFT code projects the states on free atoms' orbitals, made orthogonal by Löwdin's method, and our own script averages over energy, so counts and shares are approximate.", "A shell's centre is the mean energy of the middle 80% of its filled states, over all its element's atoms, and its marks are the means around their 10% and 90% points. Its count includes its share of the bonds, so a formally empty shell has one too.", "Energies are from the Fermi level, and states are counted down to −12 eV, or −17 for Ge 4s and Ge 4p. A shell may have gaps between its marks, so its centre is a mean and needn't be a level. Weight in a distant band can pull a mark far out, and the centre too.", "Densities of states are of both spins, and are converged to about 5%, except beside narrow peaks and in dips. Those at the Fermi level are averaged over about 0.1 eV, so beside a steep edge they take in its tail.", "The rest of the states lies in shells that aren't named, such as most elements' outer s, or in no orbital, as between the atoms. Most metals' empty p shells aren't projected on, so their neighbours' counts and shares take in part of that weight.", "The remaining notes are on the crystal's structure and ground state.", "r²SCAN puts the magnetic metals Cr, Fe and Co too low in energy beside many of their compounds, so one that has been made can seem unstable, most of all where that element is among its competing phases.", "r²SCAN can give a metal moments that are too large, or that the real one lacks, and can choose the wrong order.", "r²SCAN's large moments on Mn made several metals' volumes over 5% too large in our tests."], "caution": "The crystal's structure or ground state is in some doubt; see the notes after the results.", "structure": {"cell": {"a": 6.561, "c": 3.167}, "sites": [["Mn", "3f", 0.388, 0, 0], ["Fe", "3g", 0.73, 0, 0.5], ["Ge", "1a", 0, 0, 0], ["Ge", "2d", "1/3", "2/3", 0.5]], "relaxed_in": "r²SCAN", "starting_structure": "a calculated one from the Alexandria database"}, "values": {"filled_shells": {"Mn 3d": {"electrons_per_atom": 5.8, "centre_eV": -2.54, "lower_mark_eV": -4.5, "upper_mark_eV": -1.0}, "Fe 3d": {"electrons_per_atom": 6.9, "centre_eV": -2.14, "lower_mark_eV": -4.3, "upper_mark_eV": -0.5}, "Ge 4s": {"electrons_per_atom": 1.5, "centre_eV": -9.75, "lower_mark_eV": -11.3, "upper_mark_eV": -5.1}, "Ge 4p": {"electrons_per_atom": 3.2, "centre_eV": -4.14, "lower_mark_eV": -6.5, "upper_mark_eV": -1.6}}, "states_at_the_fermi_level_per_eV_per_atom": 0.61, "mean_states_per_eV_per_atom_in_ranges_from_the_fermi_level": {"−1.5 to 0 eV": 0.96, "−0.3 to 0 eV": 0.84, "0 to 0.3 eV": 0.43, "0 to 1.5 eV": 0.46}, "shares_at_the_fermi_level_percent": {"Fe 3d": 72, "Mn 3d": 14, "Ge 4p": 8, "Ge 4s": 1, "the rest": 4}, "states_at_the_fermi_level_per_eV_per_atom_of_its_element": {"Mn 3d": 0.26, "Fe 3d": 1.31, "Ge 4s": 0.019, "Ge 4p": 0.15}}, "ground_state": {"method": "r²SCAN", "program": "our DFT code", "energy_above_hull_meV_per_atom": 31, "magnetic_order": "ferromagnetic"}, "notes_on_the_results": {"notes": ["Within 1.5 eV of the Fermi level the density of states, per eV and atom and averaged over about 0.1 eV, is highest (1.79) at −1.30 eV. Within 1.5 eV of the Fermi level it is lowest (0.32) at +1.05 eV.", "The remaining notes are on the crystal's structure and ground state.", "The crystal lies 31 meV per atom above another structure of this formula, one built by analogy with a form of MnNiGe, in space group Pnma."]}, "run_times": {"this_property": ["Our DFT code, r²SCAN single point with density of states (9 atoms, 396 k-points, 3,024-point k-mesh for the density of states, spin-polarised): 57 s on 16 vCPUs (AMD EPYC)."]}}